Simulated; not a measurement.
{"formula": "NH4CdBr3", "space_group": "Pnma", "property": "large polarons", "method": {"name": "r²SCAN+rVV10, by Fröhlich's model and Feynman's solution of it, from the band masses, the Born charges and the vibrations at Γ, with the response to a field in r²SCAN", "program": "dft", "known_error": "In our tests on six simple semiconductors and halides, the electrons' coupling lay within 20% of the value that follows from measurements in five (listed by Devreese, arXiv:cond-mat/0004497) and was half of it in CuCl (whose measured phonon we took from memory), and holes, edges of d or f bands and compounds of Pb, Bi or Po weren't tested."}, "notes": ["Spin–orbit coupling is left out. Where an edge is made of the levels of Br, other than s levels, it can change that carrier's mass severalfold, and the other values change with the mass.", "Masses are in electron masses, at the polar phonons' energy from each band edge, and α is the Fröhlich coupling. The model leaves out short-range forces, which can trap a carrier whatever its α.", "Here k is in the reciprocal vectors of the cell that is given.", "The remaining notes are on the crystal's structure and ground state.", "The gap in r²SCAN+rVV10 is typically 20 to 30% too narrow, by our tests."], "caution": "Some of these results are doubtful; see the notes after them.", "structure": {"cell": {"a": 9.53, "b": 4.134, "c": 15.418}, "sites": [["N", "4c", 0.0512, 0.25, 0.1743], ["H", "4c", 0.0801, 0.25, 0.1104], ["H", "4c", 0.1381, 0.25, 0.2134], ["H", "8d", -0.011, 0.0517, 0.1868], ["Cd", "4c", 0.3372, 0.25, 0.9443], ["Br", "4c", 0.2198, 0.25, 0.7854], ["Br", "4c", 0.3321, 0.25, 0.5055], ["Br", "4c", 0.475, 0.25, 0.1047]], "relaxed_in": "r²SCAN+rVV10", "starting_structure": "a calculated one from the Materials Project"}, "values": {"electron_frohlich_coupling": null, "electron_polaron_binding_meV": null, "electron_polaron_mass_m_e": null, "hole_frohlich_coupling": null, "hole_polaron_binding_meV": null, "hole_polaron_mass_m_e": null, "mean_longitudinal_polar_phonon_meV": null}, "ground_state": {"method": "r²SCAN+rVV10", "program": "dft", "energy_above_hull_meV_per_atom": 0, "magnetic_order": "none"}, "notes_on_the_results": {"notes": ["A vibration at Γ is imaginary, at 160i cm⁻¹, so the crystal would distort. That vibration's kinetic energy is 99% H.", "ε∞ is 3.48. What follows is for the undistorted crystal, and leaves out any vibration that stays imaginary with the long wave's own field. By the others, 1/ε∞ − 1/ε₀, as a mean over directions, is 0.178. The longitudinal polar modes that screen most lie between 17 and 28 meV. Of all this, only ε∞ counts as a value.", "Electrons, at Γ: the conductivity mass is 0.32, and α uses ⟨√m⟩² = 0.32. Summed over the polar modes, α is 2.41, and with a mean phonon of 26 meV the length √(ħ/2mω) is 21.5 Å. The polaron is bound by 63.7 meV, and its mass is 0.52. None of these numbers for the electrons counts as a value, since the crystal would distort.", "Holes, at a point near k = (0, 0.17, 0.5): the conductivity mass is 1.2, and α uses ⟨√m⟩² = 2.0, over 2 bands. Summed over the polar modes, α is 5.87, and with a mean phonon of 25 meV the length √(ħ/2mω) is 8.7 Å. The polaron is bound by 166 meV, and its mass is 8.1. The bands' mixing, which is left out, would make the polaron heavier. By direction and band, the masses run from about 0.77 to 28 or more, so one mass stands for them only roughly. The polaron's binding and mass are unsure, since so strongly coupled a carrier may well trap itself and hop, which a large polaron's model doesn't describe. None of these numbers for the holes counts as a value, since the crystal would distort, and since in some directions their band turns back short of the energy at which its mass is fitted, which can make the conductivity mass several times too light."]}, "run_times": {"this_property": ["r²SCAN+rVV10 finite-difference Γ-point phonons with their ground state (36 atoms, 16 k-points): 2.3 min on 16 vCPUs (AMD EPYC).", "r²SCAN DFPT permittivity and Born charges with their ground state (36 atoms, 16 k-points, further k-points of its own for the field's response): 36 s on 16 vCPUs (AMD EPYC).", "r²SCAN+rVV10 single point with band energies, 2 runs (36 atoms, 16 k-points): 10 s (bands at 56 k-points) and 34 s (bands at 99 k-points) on 16 vCPUs.", "r²SCAN+rVV10 single point with band energies (36 atoms, 16 k-points, bands at 1 k-point): 31 s on 4 vCPUs (Intel Xeon).", "Together these used 60 vCPU-minutes."]}}